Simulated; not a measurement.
{"property": "core-level binding energies and their shifts (XPS)", "molecule": "CpH", "molecule_name": "cyclopentadiene", "structure_from": "One conformer of a single free molecule, which r²SCAN+rVV10 in our DFT code relaxed from the learned potential OrbMol's. Some such vapours are largely dimers, and some of these compounds may never have been made.", "series": ["Core levels of the cyclopentadienes, as free molecules, changing the alkyl groups"], "definition": "A binding energy is the energy that takes one electron out of that atom's core shell, with the other electrons relaxed and the nuclei held, as in the main line of an X-ray photoelectron spectrum (XPS). It counts from the vacuum level. A shift is this line less the other, so that a positive one is a higher binding energy. Its initial-state part is the change in the depth of the shell's Kohn–Sham level without a hole, and its final-state part is the rest, which is negative where the hole is better screened. Satellites, multiplets and vibrations are left out.", "method": "Plane-wave PAW DFT in VASP 6.6.1, in r²SCAN, HSE06, RPBE and PBEsol, all on that one structure, with a cutoff of 450 eV, real-space projectors, Gaussian smearing of 0.05 eV and a cube 15 Å wide, with the Coulomb kernel cut off. The PAW files are C and H. Each energy is the difference of two self-consistent total energies, with and without the hole (ΔSCF). The hole is spherical and has no spin, and the rest of the core is frozen. The runs have no spin. The electron leaves the molecule. With a hole the bands' fillings are held, with few or no empty bands, so VASP's warnings of too few bands and of their order are expected. The energy is minimised until a step gains under 3 meV, or for at most 40 steps (twice, if those still gain over 30), in PBEsol from the ground state's orbitals, and then in each other functional from the last one's. That aims at the state which grows out of the ground state, though where the hole pulls an empty level down, electrons can drift into it. Charges are Bader's, from critic2, and count the hole's own. They're only a rough guide to a shift, since a hole makes its atom's basin swell, and the border between two atoms of one element moves easily.", "scale": "The calculation gives only differences, so each functional is made to match one measured line of each element, which no shift depends on: C 1s at 290.84 eV in CH4 gas (as given by Wang and Chong, 2025).", "known_errors": "Our lab check was on free molecules. r²SCAN missed 90 measured shifts between two gases or two atoms of one by 0.14 eV on average, or 7% of their mean size (HSE06 by 0.16 eV, RPBE by 0.21 eV and PBEsol by 0.17 eV), and by 0.8 at most, and had the right sign in 86 of the 86 of 0.2 eV or more. That met our own marks. On the molecules by which we chose the PAW files, r²SCAN's shifts differed on average from those of all-electron PySCF, whose whole core relaxes, by 0.05 eV for C (1%; 10 molecules; 0.03 eV in the final-state part alone). A line also depends on its structure: bonds 0.02 Å shorter moved one molecule's Hf 4f by 0.22 eV.", "second_code": "PySCF repeated the shifts on the same structures, also with a spherical hole that has no spin, but always in the line's own shell, and with the whole core relaxed. Its r²SCAN has all electrons, scalar relativity (X2C), and Dyall's triple-zeta basis, with its core functions on the hole's atom. That missed 84 of our check's measured shifts by 0.14 eV on average, or 7%, where VASP's r²SCAN missed them by 0.13. Its CCSD(T) correlates the valence of a Hartree–Fock state, in which our own script holds the hole as a fixed potential. It has no relativity, and def2-TZVP, which is uncontracted on the hole's atom. That missed 59 of our check's measured shifts by 0.07 eV on average, or 3%, where VASP's r²SCAN missed them by 0.10.", "lines": [{"line": "C 1s", "atom": "C1", "which_is": "C bonded to H and 2 C", "atoms_like_it_with_itself": 2, "bond_lengths_ang": {"H": [1.08], "C": [1.35, 1.46]}, "binding_energy_eV": {"r²SCAN": 290.32, "HSE06": 290.38, "RPBE": 290.25, "PBEsol": 290.41}, "shifts": [{"from": "free CH4's C bonded to 4 H", "eV": {"r²SCAN": -0.52, "HSE06": -0.46, "RPBE": -0.59, "PBEsol": -0.43}, "initial-state_part_in_r²SCAN_eV": 0.52, "final-state_part_in_r²SCAN_eV": -1.04}], "that_shift_in_PySCF": {"eV": {"r²SCAN": -0.53, "CCSD(T)": -0.44}}, "in_r²SCAN": {"bader_charge_without_and_with_the_hole_e": [-1.21]}}, {"line": "C 1s", "atom": "C2", "which_is": "C bonded to H and 2 C", "atoms_like_it_with_itself": 2, "bond_lengths_ang": {"H": [1.08], "C": [1.35, 1.49]}, "binding_energy_eV": {"r²SCAN": 290.01, "HSE06": 290.07, "RPBE": 289.97, "PBEsol": 290.15}, "shifts": [{"from": "free CH4's C bonded to 4 H", "eV": {"r²SCAN": -0.83, "HSE06": -0.77, "RPBE": -0.87, "PBEsol": -0.69}, "initial-state_part_in_r²SCAN_eV": 0.5, "final-state_part_in_r²SCAN_eV": -1.33}], "that_shift_in_PySCF": {"eV": {"r²SCAN": -0.85, "CCSD(T)": -0.72}}, "in_r²SCAN": {"bader_charge_without_and_with_the_hole_e": [0.06, -1.18]}}, {"line": "C 1s", "atom": "C3", "which_is": "C bonded to 2 H and 2 C", "atoms_like_it_with_itself": 1, "bond_lengths_ang": {"H": [1.1, 1.1], "C": [1.49, 1.5]}, "binding_energy_eV": {"r²SCAN": 290.94, "HSE06": 290.97, "RPBE": 290.9, "PBEsol": 291.01}, "shifts": [{"from": "free CH4's C bonded to 4 H", "eV": {"r²SCAN": 0.1, "HSE06": 0.13, "RPBE": 0.06, "PBEsol": 0.18}, "initial-state_part_in_r²SCAN_eV": 0.79, "final-state_part_in_r²SCAN_eV": -0.69}], "that_shift_in_PySCF": {"eV": {"r²SCAN": 0.09, "CCSD(T)": 0.05}}, "in_r²SCAN": {"bader_charge_without_and_with_the_hole_e": [0.04, -1.12]}}], "agreement_of_the_functionals": {"shifts_whose_sign_they_agree_on": 2, "shifts_whose_sign_they_disagree_on": 0, "other_shifts_within_0.1_eV_of_zero_in_one_or_more": 1, "their_mean_span": "0.15 eV, or 31% of the shifts' mean size"}, "structure": {"about": "In Å. The atoms with lines are numbered.", "atoms": ["C1 0.00 0.00 0.00", "C2 -1.32 -0.27 -0.07", "C3 -1.54 -1.71 0.23", "C 0.72 -1.22 0.35", "C -0.16 -2.23 0.49", "H 1.79 -1.29 0.48", "H 0.07 -3.26 0.74", "H -2.02 -2.24 -0.60", "H -2.20 -1.86 1.10", "H -2.11 0.43 -0.31", "H 0.47 0.96 -0.17"]}, "run_times": ["a molecule's ground state and core hole in PySCF, in r²SCAN, 3 runs (11 atoms): 88 to 119 s each on 16 vCPUs (AMD EPYC, Intel Xeon).", "a molecule's ground state and core hole in PySCF, in CCSD(T), 3 runs (11 atoms): 309 to 375 s each on 16 vCPUs (AMD EPYC, Intel Xeon)."]}